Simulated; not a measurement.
{"formula": "Ba2Zn4In3Al", "space_group": "P-4m2", "property": "Bader charges", "method": {"name": "r²SCAN, with Bader's analysis of the density", "program": "our DFT code", "known_error": "In our tests on over 100 crystals, our DFT code's and VASP's mean charges of an element differed by 0.01 e in the median, and by about 0.3 e at most, in perchlorates, where our DFT code's match a calculation with all the electrons."}, "notes": ["Sites are numbered by element in the order of the structure's list, and are given only where an element's atoms differ by 0.05 e or more.", "A Bader charge is not an oxidation state: in a salt it's usually smaller, and in an alloy it also counts how the atoms share the space.", "Our own script averages the atoms' charges, and gives any maximum of the density on a bond between two like atoms of a non-metal or metalloid to those atoms.", "Electrons between the atoms, as in an electride, count as an atom's unless the density has a maximum there."], "values": {"mean_charges_e": {"Ba": 1.22, "Zn": -0.41, "In": -0.34, "Al": 0.21}, "charges_of_unlike_sites_e": {"Zn1": -0.23, "Zn2": -0.23, "Zn3": -0.59, "In1": -0.24, "In2": -0.39}, "mean_basin_volumes_Å3": {"Ba": 27.6, "Zn": 21.9, "In": 27.7, "Al": 21.5}}, "structure": {"cell": {"a": 4.646, "c": 11.464}, "sites": [["Ba", "2g", 0, 0.5, 0.249], ["Zn", "1a", 0, 0, 0], ["Zn", "1b", 0.5, 0.5, 0], ["Zn", "2g", 0, 0.5, 0.6292], ["In", "1c", 0.5, 0.5, 0.5], ["In", "2g", 0, 0.5, 0.8716], ["Al", "1d", 0, 0, 0.5]], "relaxed_in": "r²SCAN", "starting_structure": "a calculated one from the Alexandria database"}, "ground_state": {"method": "r²SCAN", "program": "our DFT code", "energy_above_hull_meV_per_atom": 64, "magnetic_order": "none"}, "run_times": {"this_property": ["Our DFT code, r²SCAN single point with Bader charges (10 atoms, 384 k-points): 39 s on 4 vCPUs (AMD EPYC)."]}}